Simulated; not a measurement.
{"formula": "Cu3NbSe4", "space_group": "P-43m", "property": "surface energy and band edges", "of": {"face": "(1 1 1)", "terminations": ["Nb, with 4 Se at 0.82 Å beneath it as cut", "3 Cu, with 4 Se at 0.82 Å beneath it as cut"]}, "method": {"name": "r²SCAN on a slab, with HSE06 for the band edges that are marked so", "program": "dft", "known_error": "We haven't tested such a face's values against measurement."}, "notes": ["The surface stress is rough: in our test on one face of a metal, it went from 0.8 to 1.9 N/m with the mesh and the thickness.", "The slab's two sides differ, so its energy and stress are their means, and any pair of numbers is in the order of the terminations.", "The slab is bare and stoichiometric. A learned potential (PET-OMat) chose its cut and starting positions, from which r²SCAN relaxed it, with its middle held. A reconstruction may have been missed.", "The remaining notes are on the crystal's structure and ground state.", "r²SCAN puts Cu's and Ag's filled d levels too high, so such a compound's gap is typically 0.6 to 1.1 eV too narrow, and can close."], "caution": "Some of these results are doubtful; see the notes after them.", "values": {"mean_surface_energy_J_per_m2": 0.65, "ionisation_energy_eV": null, "electron_affinity_eV": null, "mean_tensile_surface_stress_averaged_over_directions_N_per_m": 0.3, "outer_atoms_move_out_from_slab_middle_A": [{"Nb": 0.01}, {"Cu": -0.39}]}, "structure": {"cell": {"a": 5.663}, "sites": [["Cu", "3c", 0, 0.5, 0.5], ["Nb", "1b", 0.5, 0.5, 0.5], ["Se", "4e", 0.2505, 0.2505, 0.2505]], "relaxed_in": "r²SCAN", "starting_structure": "a calculated one from the Materials Project", "slab": {"atoms": 48, "thickness_A": 19.6, "surface_cell": {"a": 8.01, "b": 8.01, "gamma": 60.0}}}, "ground_state": {"method": "r²SCAN", "program": "dft", "energy_above_hull_meV_per_atom": 0, "magnetic_order": "none"}, "notes_on_the_results": {"notes": ["Once relaxed, the slab seems to have an electric field inside, which tilts its levels from one face to the other. So its levels are unreliable, and aren't given as values.", "Relaxing moves Se atoms by up to 1.1 Å, so the values are of a face that has rearranged, and may no longer end as it was cut.", "The slab has next to no gap, because its faces have states of their own or charge passes between them. Moments or a larger reconstruction could open a gap and lower the energy.", "The cut breaks 5.4 Cu–Se (2.45 Å) and 1.8 Nb–Se (2.45 Å) bonds per nm², besides 5.4 Cu–Nb (2.83 Å) contacts, for the two new faces together."]}, "run_times": {"this_property": ["The learned potential PET-OMat, first guess at the structure, which DFT may not use (8 atoms): 7 s on 4 vCPUs (Intel Xeon).", "The learned potential PET-OMat, screening and relaxations of candidate slabs, 3 runs (at most 128 atoms): from 54 s (1 face) to 3.0 min (8 faces) on 16 vCPUs, summing to 5.2 min.", "r²SCAN relaxation in a fixed cell (48 atoms, 4 k-points, cell with vacuum, 4 steps): 89 s on 4 vCPUs (Intel Xeon 6975P-C).", "r²SCAN single point (48 atoms, 9 k-points, cell with vacuum): 23 s on 16 vCPUs (AMD EPYC).", "r²SCAN single point, 3 runs: from 12 s (8 atoms, 72 k-points) to 82 s (8 atoms, 980 k-points) on 4 vCPUs (Intel Xeon), summing to 1.8 min.", "r²SCAN relaxation in a fixed cell, 6 runs (cell with vacuum): from 16 s (24 atoms, 6 k-points, 4 steps) to 57 s (48 atoms, 25 k-points, 5 steps) on 16 vCPUs (AMD EPYC), summing to 3.0 min.", "r²SCAN single point, 6 runs (cell with vacuum): from 28 s (40 atoms, 12 k-points) to 75 s (48 atoms, 49 k-points) on 16 vCPUs (AMD EPYC), summing to 4.3 min.", "r²SCAN single point, 5 runs: from 10 s (8 atoms, 72 k-points) to 61 s (24 atoms, 12 k-points, cell with vacuum) on 4 vCPUs (AMD EPYC), summing to 2.9 min.", "r²SCAN single point with band energies, 3 runs (cell with vacuum): from 59 s (64 atoms, 9 k-points, bands at 10 k-points) to 87 s (40 atoms, 12 k-points, bands at 29 k-points) on 16 vCPUs (AMD EPYC), summing to 3.8 min.", "r²SCAN single point with band energies (8 atoms, 54 k-points, bands at 1 k-point): 6 s on 4 vCPUs (AMD EPYC).", "HSE06 single point with band energies (8 atoms, 54 k-points, bands at 2 k-points): 17 s on 16 vCPUs (AMD EPYC).", "HSE06 single point, 3 runs (cell with vacuum): from 68 s (24 atoms, 6 k-points) to 2.2 min (32 atoms, 9 k-points) on 16 vCPUs (AMD EPYC), summing to 5.3 min.", "Together these used 6.4 vCPU-hours.", "These runs were for 3 cuts of its faces together."]}}